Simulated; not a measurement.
{"formula": "LaNi9Si3", "space_group": "C2/m", "property": "relaxed structure and formation energy", "method": {"name": "r²SCAN", "program": "dft", "known_error": "On alloys and other crystals with few anions or none in our tests, it missed measured formation enthalpies by 0.05 eV per atom and volumes by 1.5% on average. Its competing phases and elements may have used any of our builds. Put on one zero, their energies agreed within 0.13 meV per atom in nine of ten, but about one magnetic run in fifty ended in another state."}, "notes": ["A learned potential took the relaxation's first steps, and DFT finished it. No distortion of lower symmetry was looked for, except any that an order of spins or orbitals brings, so the crystal may be unstable against one.", "The hull is built from a list of measured and predicted phases of these elements, in the same method. Most of those were relaxed by a learned potential and then loosely by DFT, which in a few left the potential's cell as it was.", "In our tests the cohesive energies of 22 transition metals missed by 0.4 eV per atom on average, and a compound carries its elements' errors in proportion.", "The states at the Fermi level are averaged over about 0.1 eV.", "A label such as Ni1 counts that element's sites, in the structure's order.", "The formation energy is relative to double hcp La, ferromagnetic fcc Ni and diamond Si.", "Our list of phases has no other structure of this formula, so none was compared."], "values": {"formation_energy_eV_per_atom": -0.41, "energy_above_hull_meV_per_atom": 102, "cohesive_energy_eV_per_atom": 5.01, "band_gap_eV": 0.0, "states_at_fermi_level_per_eV_per_atom": 0.61, "unenhanced_sommerfeld_coefficient_mJ_per_K2_per_mol_of_atoms": 1.43, "density_g_per_cm3": 7.86, "volume_Å3_per_atom": 12.2, "magnetic_order": "none", "dimensions_of_bonding": 3, "is_polar": false, "nearest_neighbours_Å": {"Ni–Si": 2.3, "La–Ni": 2.86}, "neighbours": {"La": "14 Ni at 2.86 to 3.07 Å and 6 Si (2 at 3.13 and 4 at 3.17 Å)", "Ni1": "2 Si at 2.39 Å, 8 Ni (4 at 2.45 and 4 at 2.51 Å) and 2 La at 3.01 Å", "Ni2": "3 Si (1 at 2.30, 1 at 2.35 and 1 at 2.36 Å), 7 Ni at 2.45 to 2.76 Å and 2 La at 3.05 and 3.07 Å", "Ni3": "3 Si (2 at 2.43 and 1 at 2.65 Å), 9 Ni at 2.44 to 2.92 Å and 1 La at 2.86 Å", "Si1": "10 Ni (4 at 2.30, 2 at 2.39 and 4 at 2.65 Å) and 2 La at 3.13 Å [distorted icosahedron]", "Si2": "8 Ni (2 at 2.35, 2 at 2.36 and 4 at 2.43 Å), 2 Si at 2.39 Å and 2 La at 3.17 Å [icosahedron]"}, "lowest_mixture_of_other_formulas": [{"formula": "LaNi9Si2", "space_group": "I4_1/amd", "share_of_atoms": 0.527, "formation_energy_eV_per_atom": -0.432, "structure_is_from": "the Materials Project"}, {"formula": "LaNi5Si3", "space_group": "Cmcm", "share_of_atoms": 0.297, "formation_energy_eV_per_atom": -0.698, "structure_is_from": "Alexandria"}, {"formula": "Ni3Si", "space_group": "Pm-3m", "share_of_atoms": 0.176, "formation_energy_eV_per_atom": -0.437, "structure_is_from": "the Materials Project"}], "energy_above_that_mixture_meV_per_atom": 102}, "structure": {"cell": {"a": 4.787, "b": 11.734, "c": 6.023, "beta": 110.3}, "sites": [["La", "2a", 0, 0, 0], ["Ni", "2c", 0, 0, 0.5], ["Ni", "8j", 0.1037, 0.3822, 0.2322], ["Ni", "8j", 0.1503, 0.1789, 0.344], ["Si", "2d", 0, 0.5, 0.5], ["Si", "4e", 0.25, 0.25, 0]], "relaxed_in": "r²SCAN", "before_relaxation": {"source": "a calculated one from the Alexandria database", "space_group": "C2/m", "cell": {"a": 4.831, "b": 11.814, "c": 6.097, "beta": 110.43}, "sites": [["La", "2a", 0, 0, 0], ["Ni", "2c", 0, 0, 0.5], ["Ni", "8j", 0.1028, 0.3833, 0.2304], ["Ni", "8j", 0.1512, 0.1787, 0.3431], ["Si", "2d", 0, 0.5, 0.5], ["Si", "4e", 0.25, 0.25, 0]]}}, "notes_on_the_results": {"notes": ["No lower state came from starting with parallel or opposed spins."]}, "run_times": {"relaxation_and_ground_state": ["The learned potential PET-OMat, first guess at the structure, which DFT may not use (13 atoms): 10 s on 4 vCPUs (AMD EPYC).", "r²SCAN single point, 2 runs (13 atoms): 9 s (240 k-points, light settings) and 10 s (60 k-points, spin-polarised) on 4 vCPUs (AMD EPYC).", "r²SCAN single point, 11 runs (13 atoms): from 9 s to 40 s (both of those: 240 k-points, spin-polarised, light settings) on 16 vCPUs, summing to 4.4 min.", "r²SCAN relaxation (13 atoms, 240 k-points, 6 steps): 9 s on 16 vCPUs (AMD EPYC).", "r²SCAN single point with band energies (13 atoms, 320 k-points, bands at 402 k-points): 62 s on 16 vCPUs (Intel Xeon).", "Together these used 91 vCPU-minutes."]}}